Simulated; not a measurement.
{"film": "borophosphosilicate glass with three B and two P to 14 Si", "guest": "Sc", "charge": "+1", "method": "Plane-wave PAW DFT in our DFT code, at Γ, in fixed periodic cells with one added atom of the guest. Many starts were proposed by a learned potential, and r²SCAN found every structure here, with a cutoff of 330 eV, coarse grids and a held total spin. Energies are single points at those structures, with a free spin and the program's search for lower electronic states, in r²SCAN, r²SCAN+rVV10 and PBEsol at 570 eV, and in HSE06 and DD-PBE0 at 510 eV. (The cutoffs are smooth, and the program's warnings quote their upper ends, 10% higher.) Another method may prefer another site, spin or path than r²SCAN's. DD-PBE0 is PBE0 with 1/ε∞ of exact exchange, here 0.46. A full shell with a wide gap was tested for a magnetic state only in r²SCAN. There is no spin–orbit coupling, and no thermal or zero-point term. A cell's highest filled and lowest empty Kohn–Sham levels are given where they lie at the guest, shifted for its images, which can put them outside the gap.", "cells": "The film is modelled by 5 periodic cells, with no surface, which were chosen from 12 for a low energy and a wide gap. Each was built from chosen groups, with no dangling bond, by Wooten, Winer and Weaire's bond switching on our own rough springs, at a chosen 2.18 g/cm³, so its chemistry is assumed, and a deposited film has more defects. The learned potential PET-MAD-S 1.6 then relaxed each, with or without a brief anneal, and kept whichever of 40 or more local disturbances lowered it, and r²SCAN+rVV10 relaxed it to zero stress. This record uses 2 of them.", "check_against_measurements": "This film and charge haven't been checked. In the method's main check, which it missed, singly charged ions' barriers in SiO₂ and As₂Se₃ were about a quarter too low. Six looser comparisons were from 56% too low to 31% too high, and four disputed or doubtful measurements were missed by factors of 2 to 9.", "known_errors": "Cells' barriers scatter by a median 21% of their mean. A missed chain leaves a barrier too high, and a missed site too low. Searched twice as hard from another seed, 11 barriers under 2.8 eV moved by a mean of 7% (37% at worst). Higher ones are usually too high: 11 moved by a mean of 12% (39% at worst), mostly downwards. The RPA, at r²SCAN's structures, differed from 113 full shells' barriers by a mean of 4%, and VASP's r²SCAN from 14 barriers by 1%. In cells four times as large, 9 barriers at charge +1 moved by a mean of 1.4%, and 3 other saddles weren't found again. Real films have rarer and deeper traps, and other defects, than a few small cells do.", "film_alone": {"atoms_in_a_cell": {"Si": 28, "B": 6, "P": 4, "O": 75}, "density_g_per_cm3": 2.26, "r²SCAN_permittivity_at_Γ_as_a_median_of_three_cells": {"static": 3.95, "optical": 2.19}, "gap_at_Γ_eV": {"r²SCAN": 5.89, "r²SCAN+rVV10": 5.76, "PBEsol": 5.25, "HSE06": 7.01, "DD-PBE0": 9.91}}, "definitions": "A cell's barrier is the highest top on the lowest chain of hops found that takes the guest from its lowest site to a site at least 10 Å away, and counts from the lowest site. The search, in r²SCAN, pulled the guest from the low sites in many directions, ran elastic bands between some of them, converged the saddles that mattered, and relaxed to both sides of each. The other methods were run only at the first site and r²SCAN's one or two highest tops, so they can miss their own highest. It's that atom's own barrier, with no field and no other defect. The charge is the whole cell's, and the barrier has no correction for its images. The film's strain energy is that of its atoms as they stand, with the guest taken away, over the untouched film. Its lasting change compares the last site with the first, each emptied and relaxed. Two of the film's atoms count as bonded up to 0.33 Å over their covalent radii's sum, unless both are Si, Ge, B or P and they share two or more N, O or C neighbours. A bond is listed as broken or made only if their distance also changes by over 0.5 Å, and a metal's contacts with metals, Si or Ge aren't listed.", "this_charge's_mean_energy_over_the_stablest_at_mid-gap_eV": {"r²SCAN": 0.0, "HSE06": 0.0}, "mean_barrier_eV": {"r²SCAN": 2.81, "r²SCAN+rVV10": 2.8, "PBEsol": 2.55, "HSE06": 2.82, "DD-PBE0": 2.92}, "methods_spread_percent_of_r²SCAN's": 13, "methods_agree_on_the_cells'_order": true, "rates": {"about": "log₁₀ of the rate a second of such a move, from each method's mean barrier, with an assumed prefactor of 10¹³ a second, no field, and the film and the charge unchanged. An error of 0.2 eV is 1.5 powers of ten at 400 °C.", "100 °C": {"r²SCAN": -25.0, "r²SCAN+rVV10": -24.8, "PBEsol": -21.4, "HSE06": -25.1, "DD-PBE0": -26.4, "r²SCAN's_slowest_and_fastest_cells": [-33.6, -16.2]}, "400 °C": {"r²SCAN": -8.0, "r²SCAN+rVV10": -8.0, "PBEsol": -6.1, "HSE06": -8.1, "DD-PBE0": -8.9, "r²SCAN's_slowest_and_fastest_cells": [-12.8, -3.2]}}, "by_cell": {"cell 1": {"search": "7 paths that a learned potential proposed, 509 pulls (96 of them drawing together atoms of the film that had lost a bond) and 23 bands met 252 sites and 49 converged saddles, in 28,691 force calls, of which the last 4,076 gained little or nothing.", "barrier_eV": {"r²SCAN": 2.16, "r²SCAN+rVV10": 2.16, "PBEsol": 1.93, "HSE06": 2.15, "DD-PBE0": 2.26}, "r²SCAN": {"lowest_site": {"film's_bonds_changed": {"broken": {"Si–O": 2, "B–O": 1, "P–O": 1}, "made": {"Si–O": 2, "B–O": 2}}, "neighbours_Å": "O 1.90, O 1.95, O 2.09, O 2.30, O 2.59", "guest's_Bader_charge_e": 2.16, "cell's_moment_μB": 0, "lowest_empty_level": {"over_the_film's_valence_edge_eV": 3.86, "share_on_the_guest": 0.79}, "film's_strain_energy_eV": 8.43, "atoms_within_3.6_Å_of_the_guest_xyz": "O -0.27 1.07 1.55; O 0.02 -1.82 0.71; O -1.21 0.84 -1.49; O 2.27 0.22 -0.23; O 1.01 2.27 -0.71; Si 2.47 1.89 -0.11; O -2.20 -1.99 -1.07; O 0.10 -2.23 -2.32; Si -1.06 2.42 1.90; P 0.09 -3.37 0.85; P -1.58 1.96 -2.42; Si 3.31 -1.05 -0.59"}, "highest_top": {"distance_from_the_lowest_site_Å": 2.6, "film's_bonds_changed_since_then": {"broken": {"Si–O": 1}, "made": {"Si–O": 1}}, "neighbours_Å": "O 1.99, O 2.05, O 2.12, O 2.14, O 2.28, O 2.89", "guest's_Bader_charge_e": 2.14, "cell's_moment_μB": 0, "lowest_empty_level": {"over_the_film's_valence_edge_eV": 2.63, "share_on_the_guest": 0.81}, "film's_strain_energy_eV": 8.36, "atoms_within_3.6_Å_of_the_guest_xyz": "O 0.16 -1.78 0.88; O -0.89 0.11 1.84; O 1.74 0.68 -1.01; O -0.36 0.17 -2.11; O -2.22 -0.07 -0.54; P -0.91 -1.42 1.91; Si 1.21 0.38 -2.59; O 1.14 -2.17 -1.53; Si -2.00 0.01 -2.20; Si 2.84 1.61 -0.16; O -2.28 -1.95 1.36; O 3.07 0.72 1.16; Si -3.26 -0.90 0.51; B 1.26 -3.25 -0.70; O -1.33 3.10 -1.22"}, "hops": [{"top_eV": 1.67, "neighbours_at_the_top_Å": "O 1.90, O 2.13, O 2.22, O 2.24, O 2.48", "next_site_eV": 0.83, "neighbours_there_Å": "O 1.91, O 2.02, O 2.19, O 2.21, O 2.32, O 2.92", "guest_moves_Å": 1.0, "film's_largest_move_Å": 1.1, "lesser_sites_passed": 1}, {"top_eV": 2.16, "neighbours_at_the_top_Å": "O 1.99, O 2.05, O 2.12, O 2.14, O 2.28, O 2.89", "next_site_eV": 0.66, "neighbours_there_Å": "O 1.94, O 2.06, O 2.10, O 2.30, O 2.46, O 2.48, O 2.49", "guest_moves_Å": 3.6, "film's_largest_move_Å": 1.8, "lesser_sites_passed": 6}, {"top_eV": 1.86, "top_is": "the highest point of a pull or a band, as no saddle converged", "neighbours_at_the_top_Å": "O 1.84, O 2.02, O 2.07, O 2.20, O 2.39, O 2.48", "next_site_eV": 0.84, "neighbours_there_Å": "O 1.88, O 2.02, O 2.05, O 2.19, O 2.34, O 2.47", "guest_moves_Å": 0.7, "film's_largest_move_Å": 3.2, "lesser_sites_passed": 1}, {"top_eV": 1.75, "neighbours_at_the_top_Å": "O 2.06, O 2.10, O 2.17, O 2.17, O 2.22, O 2.24, B 2.39, O 2.75, O 2.92", "next_site_eV": 0.44, "neighbours_there_Å": "O 1.87, O 2.05, O 2.18, O 2.21, O 2.23, O 2.49, O 2.58", "guest_moves_Å": 2.7, "film's_largest_move_Å": 1.4, "lesser_sites_passed": 1}, {"top_eV": 1.35, "neighbours_at_the_top_Å": "O 1.88, O 1.99, O 2.05, O 2.31, O 2.42", "next_site_eV": 0.12, "neighbours_there_Å": "O 1.89, O 1.98, O 2.21, O 2.28, O 2.38, O 2.58, O 2.94", "guest_moves_Å": 3.2, "film's_largest_move_Å": 2.9, "lesser_sites_passed": 5}, {"top_eV": 0.82, "neighbours_at_the_top_Å": "O 1.86, O 1.91, O 2.21, O 2.44, O 2.63, O 2.74", "next_site_eV": 0.79, "neighbours_there_Å": "O 1.86, O 1.91, O 2.22, O 2.36, O 2.50, O 2.63", "guest_moves_Å": 1.3, "film's_largest_move_Å": 0.8}], "film's_bonds_changed_at_the_end": {"broken": {"Si–O": 2, "B–O": 2, "P–O": 1}, "made": {"Si–O": 2, "B–O": 1, "P–O": 1}}, "lasting_change_in_the_film_eV": -0.87}}, "cell 2": {"search": "8 paths that a learned potential proposed, 820 pulls (146 of them drawing together atoms of the film that had lost a bond) and 18 bands met 335 sites and 62 converged saddles, in 46,198 force calls, of which the last 14,893 gained little or nothing.", "barrier_eV": {"r²SCAN": 3.45, "r²SCAN+rVV10": 3.45, "PBEsol": 3.17, "HSE06": 3.49, "DD-PBE0": 3.57}, "r²SCAN": {"lowest_site": {"film's_bonds_changed": {"broken": {"P–O": 1}}, "neighbours_Å": "O 1.88, O 1.90, O 2.01, O 2.81", "guest's_Bader_charge_e": 2.11, "cell's_moment_μB": 0, "highest_filled_level": {"over_the_film's_valence_edge_eV": 0.4, "share_on_the_guest": 0.04}, "lowest_empty_level": {"over_the_film's_valence_edge_eV": 3.82, "share_on_the_guest": 0.77}, "film's_strain_energy_eV": 7.07, "atoms_within_3.6_Å_of_the_guest_xyz": "O -0.69 1.72 -0.33; O 1.64 0.27 -0.92; O -0.58 -1.29 -1.43; O -2.32 -1.02 1.23; P 0.14 -2.03 -2.54; O -0.73 0.56 3.15; Si 2.38 -0.11 -2.29; P -0.40 3.10 -1.11; O 0.73 -1.59 3.03; O 1.54 -1.49 -2.81; O 1.23 3.08 -1.28"}, "highest_top": {"distance_from_the_lowest_site_Å": 6.2, "film's_bonds_changed_since_then": {"broken": {"B–O": 1, "P–O": 1}, "made": {"B–O": 1, "P–O": 1}}, "neighbours_Å": "O 1.81, O 2.05, O 2.24, O 2.34, O 2.49", "guest's_Bader_charge_e": 2.05, "cell's_moment_μB": 0, "lowest_empty_level": {"over_the_film's_valence_edge_eV": 3.46, "share_on_the_guest": 0.78}, "film's_strain_energy_eV": 9.19, "atoms_within_3.6_Å_of_the_guest_xyz": "O -1.60 0.27 -0.81; O 0.53 -0.01 -1.98; O 1.10 -1.93 0.26; O -0.76 -1.34 1.76; B -1.02 1.09 -1.80; O -0.25 2.17 -1.20; Si 0.37 -2.55 1.62; Si 2.10 0.36 -2.26; Si 2.74 -1.52 0.00; O 2.85 -0.49 1.22; O 2.91 -0.68 -1.33; O 2.28 1.89 -1.68; B -2.07 -1.74 2.17; Si 1.10 3.01 -1.61"}, "hops": [{"top_eV": 3.19, "top_is": "the highest point of a pull or a band, as no saddle converged", "neighbours_at_the_top_Å": "O 1.67, O 2.23, O 2.44", "next_site_eV": 1.2, "neighbours_there_Å": "O 1.79, O 2.00, O 2.06, O 2.38", "guest_moves_Å": 2.9, "film's_largest_move_Å": 4.7, "lesser_sites_passed": 2}, {"top_eV": 1.98, "neighbours_at_the_top_Å": "O 1.82, O 2.00, O 2.24, O 2.30, O 2.46, O 2.49", "next_site_eV": 0.76, "neighbours_there_Å": "O 1.85, O 2.05, O 2.06, O 2.18, O 2.38", "guest_moves_Å": 2.0, "film's_largest_move_Å": 2.3, "lesser_sites_passed": 3}, {"top_eV": 3.0, "neighbours_at_the_top_Å": "O 1.70, O 2.31, O 2.42, O 2.45, O 2.69", "next_site_eV": 1.42, "neighbours_there_Å": "O 1.91, O 1.94, O 2.30, O 2.34, O 2.41, O 2.41", "guest_moves_Å": 5.5, "film's_largest_move_Å": 5.6, "lesser_sites_passed": 9}, {"top_eV": 3.45, "neighbours_at_the_top_Å": "O 1.81, O 2.05, O 2.24, O 2.34, O 2.49", "next_site_eV": 1.71, "neighbours_there_Å": "O 1.87, O 1.88, O 2.24, O 2.30, O 2.56", "guest_moves_Å": 3.5, "film's_largest_move_Å": 1.3, "lesser_sites_passed": 2}, {"top_eV": 3.06, "neighbours_at_the_top_Å": "O 1.74, O 2.25, O 2.34, O 2.59, O 2.87", "next_site_eV": 2.26, "neighbours_there_Å": "O 1.77, O 2.19, O 2.27, O 2.46, O 2.46, O 2.63, O 2.85", "guest_moves_Å": 3.7, "film's_largest_move_Å": 3.7, "lesser_sites_passed": 4}, {"top_eV": 3.19, "neighbours_at_the_top_Å": "O 1.85, O 2.11, O 2.17, O 2.35, O 2.46, O 2.73", "next_site_eV": 2.84, "neighbours_there_Å": "O 1.81, O 2.13, O 2.17, O 2.17, O 2.28, O 2.58", "guest_moves_Å": 4.2, "film's_largest_move_Å": 1.9, "lesser_sites_passed": 4}], "film's_bonds_changed_at_the_end": {"broken": {"Si–O": 1, "P–O": 1}, "made": {"Si–O": 2, "P–O": 1}}, "lasting_change_in_the_film_eV": 5.29}}}, "doubts": ["Some of these results are doubtful; see the notes after them."], "notes_on_the_results": {"doubts": ["In cell 1 the guest leaves the film damaged, so a lower way probably exists, which may be a collective one.", "In cell 2 the guest leaves the film damaged, so a lower way probably exists, which may be a collective one."]}, "run_times": ["further relaxations at one charge, in r²SCAN at the searches' cutoff, in our DFT code, 2 runs (114 atoms): 131 to 138 s each on one H100.", "a stretch of the search for hops, in r²SCAN at the searches' cutoff, in our DFT code, 6 runs (114 atoms): 388 to 3,112 s each on one H100.", "searches for saddles and their ends with a learned potential, and not DFT, 4 runs (114 atoms): 389 to 711 s each on one shared H100.", "saddles from proposed paths, in r²SCAN at the searches' cutoff, in our DFT code, 2 runs (114 atoms): 262 to 369 s each on one H100.", "bands that could complete a lower chain, in r²SCAN at the searches' cutoff, in our DFT code, 3 runs (114 atoms): 34 to 66 s each on one H100.", "single points in r²SCAN, with the search for lower states, in our DFT code, 8 runs (113 to 114 atoms): 90 to 916 s each on 8 vCPUs (AMD EPYC 9755).", "single points in r²SCAN, then r²SCAN+rVV10, then PBEsol, with the search for lower states, in our DFT code, 4 runs (114 atoms): 178 to 235 s each on 8 vCPUs (AMD EPYC 9755).", "single points in HSE06, then DD-PBE0, with the search for lower states, in our DFT code, 4 runs (114 atoms): 29 to 46 s each on one H100.", "relaxations of the film with the guest taken out, in r²SCAN at the searches' cutoff, in our DFT code, 2 runs (113 atoms): 762 to 1,026 s each on 4 vCPUs (AMD EPYC 9755)."]}